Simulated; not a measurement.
{"formula": "MnFe2Ge3", "space_group": "Cmmm", "property": "electric field gradients and quadrupole couplings", "method": {"name": "r²SCAN", "program": "dft", "known_error": "In our tests on 74 crystals, none a known magnet or with a U, 83 quadrupole couplings lay typically 10% from the measured ones, but small ones can be far off, and in four salts with nearly degenerate d orbitals Fe's Mössbauer splittings were mostly 1.6 to 3 times too large."}, "notes": ["The gradients are for atoms at rest. Vzz is the tensor's principal value of largest size. A coupling is the size of eQVzz/h, for the isotope's tabulated quadrupole moment Q (Stone, IAEA, INDC(NDS)-0833, 2021). A site's number counts its element's sites in the structure's order.", "The gradients are those of the magnetic state, whose order, uneven filling of the orbitals or slight distortion can give a site a gradient or an asymmetry that the structure's symmetry forbids. Where it makes a site's atoms differ, the largest is given. An NQR line leaves out the hyperfine field of that order, which would split it.", "The remaining notes are on the crystal's structure and ground state.", "r²SCAN puts the magnetic metals Cr, Fe and Co too low in energy beside many of their compounds, so one that has been made can seem unstable, most of all where that element is among its competing phases.", "r²SCAN can give a metal moments that are too large, or that the real one lacks, and can choose the wrong order."], "caution": "Some of these results are doubtful; see the notes after them.", "values": {"sites": {"Mn": {"Vzz_1e21_V_per_m2": -4.72, "asymmetry": 0.24, "Vzz_axis": "along b", "isotope": "55Mn", "quadrupole_coupling_size_MHz": 37.7, "highest_NQR_line_MHz": 11.2}, "Fe": {"Vzz_1e21_V_per_m2": -4.34, "asymmetry": 0.16}, "Ge1": {"Vzz_1e21_V_per_m2": 28.5, "asymmetry": 0.19, "isotope": "73Ge", "quadrupole_coupling_size_MHz": 135, "highest_NQR_line_MHz": 22.4}, "Ge2": {"Vzz_1e21_V_per_m2": -15.8, "asymmetry": 0.01, "isotope": "73Ge", "quadrupole_coupling_size_MHz": 75.0, "highest_NQR_line_MHz": 12.5}}}, "structure": {"cell": {"a": 4.949, "b": 8.704, "c": 4.101}, "sites": [["Mn", "2a", 0, 0, 0], ["Fe", "4e", 0.25, 0.25, 0], ["Ge", "2b", 0.5, 0, 0], ["Ge", "4j", 0, 0.1671, 0.5]], "relaxed_in": "r²SCAN", "starting_structure": "a calculated one from the Open Quantum Materials Database"}, "ground_state": {"method": "r²SCAN", "program": "dft", "energy_above_hull_meV_per_atom": 54, "magnetic_order": "antiferromagnetic"}, "notes_on_the_results": {"notes": ["By Löwdin's projections, Mn's d orbitals hold 5.93 electrons, and dxy + dx²−y² − (dxz + dyz)/2 − dz² is −0.06, with z along the axis of Vzz. These counts move charge from anions to cations, so they compare only between sites with like neighbours, and to about 0.03 electron. A positive imbalance makes Vzz more positive, but uneven p orbitals, which aren't counted, often outweigh it.", "At Fe, Ge1 and Ge2, a coarser mesh of k-points may change the gradient by up to a quarter, or by 0.04 × 10²¹ V/m² where it is small."]}, "run_times": {"this_property": ["r²SCAN single point with electric field gradients, 2 runs (12 atoms, spin-polarised): 24 s (480 k-points) and 38 s (1,024 k-points) on 16 vCPUs (AMD EPYC).", "r²SCAN single point (12 atoms, 500 k-points, spin-polarised): 22 s on 16 vCPUs (AMD EPYC).", "Together these used 22 vCPU-minutes."]}}